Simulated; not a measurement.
{"formula": "Au5Sb", "space_group": "C2/m", "property": "relaxed structure and formation energy", "method": {"name": "r²SCAN", "program": "our DFT code", "known_error": "On alloys and other crystals with few anions or none in our tests, it missed measured formation enthalpies by 0.05 eV per atom and volumes by 1.5% on average. Its competing phases and elements may have used any of our builds. Put on one zero, their energies agreed within 0.13 meV per atom in nine of ten, but about one magnetic run in fifty ended in another state."}, "notes": ["A learned potential took the relaxation's first steps, and DFT finished it. No distortion of lower symmetry was looked for, except any that an order of spins or orbitals brings, so the crystal may be unstable against one.", "The values with spin–orbit coupling rest on a further run, with no atom moved. All the others leave it out. In our tests on six compounds, our DFT code and VASP differed by 0.01 eV per atom on average in the coupling's effect on the formation energy.", "The hull is built from a list of measured and predicted phases of these elements, in the same method. Most of those were relaxed by a learned potential and then loosely by DFT, which in a few left the potential's cell as it was.", "In our tests the cohesive energies of 22 transition metals missed by 0.4 eV per atom on average, and a compound carries its elements' errors in proportion.", "The states at the Fermi level are averaged over about 0.1 eV.", "A label such as Au1 counts that element's sites, in the structure's order.", "The formation energy is relative to fcc Au and rhombohedral Sb."], "caution": "Some of these results are doubtful; see the notes after them.", "structure": {"cell": {"a": 9.436, "b": 4.033, "c": 6.256, "beta": 108.52}, "sites": [["Au", "2a", 0, 0, 0], ["Au", "4i", 0.3329, 0, 0.1554], ["Au", "4i", 0.3294, 0, 0.674], ["Sb", "2c", 0, 0, 0.5]], "relaxed_in": "r²SCAN", "before_relaxation": {"source": "a calculated one from the Alexandria database", "space_group": "C2/m", "cell": {"a": 9.403, "b": 4.242, "c": 6.097, "beta": 107.69}, "sites": [["Au", "2a", 0, 0, 0], ["Au", "4i", 0.3297, 0, 0.1587], ["Au", "4i", 0.3329, 0, 0.6709], ["Sb", "2c", 0, 0, 0.5]]}}, "values": {"formation_energy_eV_per_atom": 0.077, "energy_above_hull_meV_per_atom": 91, "cohesive_energy_eV_per_atom": 3.2, "band_gap_eV": 0.0, "states_at_fermi_level_per_eV_per_atom": 0.29, "unenhanced_sommerfeld_coefficient_mJ_per_K2_per_mol_of_atoms": 0.67, "density_g_per_cm3": 16.28, "volume_Å3_per_atom": 18.81, "magnetic_order": "none", "formation_energy_with_spin_orbit_eV_per_atom": 0.088, "band_gap_with_spin_orbit_eV": 0.0, "states_at_fermi_level_with_spin_orbit_per_eV_per_atom": 0.29, "dimensions_of_bonding": 3, "is_polar": false, "nearest_neighbours_Å": {"Au–Au": 2.89, "Au–Sb": 2.95}, "neighbours": {"Au1": "10 Au (4 at 2.91, 4 at 2.95 and 2 at 2.98 Å) and 2 Sb at 3.13 Å [cuboctahedron]", "Au2": "10 Au at 2.89 to 3.26 Å and 2 Sb at 3.01 Å [cuboctahedron]", "Au3": "9 Au at 2.93 to 3.26 Å and 3 Sb (1 at 2.95 and 2 at 2.99 Å) [cuboctahedron]", "Sb": "12 Au at 2.95 to 3.13 Å [cuboctahedron]"}, "lowest_mixture_of_other_formulas": [{"formula": "Au", "share_of_atoms": 0.75}, {"formula": "AuSb2", "space_group": "Pa-3", "share_of_atoms": 0.25, "formation_energy_eV_per_atom": -0.059, "structure_is_from": "the Materials Project"}], "energy_above_that_mixture_meV_per_atom": 91}, "notes_on_the_results": {"notes": ["Another structure of this formula, one from Alexandria in space group P-62m, lies 8 meV per atom below the crystal. That structure has a formation energy of 0.068 eV per atom and 18.8 Å³ per atom, and is listed with 6 atoms in its primitive cell. On its own mesh of k-points, that structure's gap is zero in r²SCAN.", "No lower state came from starting with parallel or opposed spins."]}, "run_times": {"relaxation_and_ground_state": ["The learned potential PET-MAD, first guess at the structure, which DFT may not use (6 atoms): 16 s on 4 vCPUs (AMD EPYC).", "Our DFT code, r²SCAN single point, 6 runs (6 atoms): from 11 s (288 k-points, light settings) to 31 s (864 k-points) on 4 vCPUs (Intel Xeon), summing to 2.0 min.", "Our DFT code, r²SCAN single point, 4 runs (12 atoms, 144 k-points, spin-polarised, light settings): 9 to 34 s each on 16 vCPUs, summing to 71 s.", "Our DFT code, r²SCAN relaxation, 2 runs (6 atoms): 9 s (405 k-points, 6 steps) and 27 s (864 k-points, 8 steps) on 16 vCPUs (Intel Xeon).", "Our DFT code, r²SCAN single point with band energies (6 atoms, 450 k-points, bands at 546 k-points): 44 s on 16 vCPUs (Intel Xeon).", "Our DFT code, r²SCAN single point with density of states (6 atoms, 192 k-points, 1,536-point k-mesh for the density of states): 10 s on 16 vCPUs (Intel Xeon).", "Our DFT code, r²SCAN+SOC single point with density of states (6 atoms, 192 k-points, 1,536-point k-mesh for the density of states): 34 s on 16 vCPUs (Intel Xeon).", "Together these used 61 vCPU-minutes."]}}